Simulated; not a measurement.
{"formula": "Y3GaAl3", "space_group": "Imm2", "property": "magnetic ground state among collinear orders", "method": {"name": "r²SCAN", "program": "dft", "known_error": "On metals with no moment on V to Ni or in an f shell in our tests, it told rightly whether a magnet has a net moment or is an antiferromagnet in 4 of 7, gave moments to 7 of 18 that have no magnetic order, and made weak magnets' moments several times too large. Its competing phases and elements may have used any of our builds. Put on one zero, their energies agreed within 0.13 meV per atom in nine of ten, but about one magnetic run in fifty ended in another state."}, "notes": ["The moments are spins alone, and a site's is that within a sphere whose radius is about 0.4 of its atom's shortest bond.", "A label such as Y1 counts that element's sites, in the structure's order.", "The polarisation is averaged over about 0.1 eV.", "r²SCAN can give a metal moments that are too large, or that the real one lacks, and can choose the wrong order."], "caution": "Some of these results are doubtful; see the notes after them.", "structure": {"cell": {"a": 3.79, "b": 4.386, "c": 19.304}, "sites": [["Y", "2a", 0, 0, 0], ["Y", "2a", 0, 0, 0.3841], ["Y", "2b", 0, 0.5, 0.1902], ["Ga", "2b", 0, 0.5, 0.6255], ["Al", "2a", 0, 0, 0.5528], ["Al", "2a", 0, 0, 0.8302], ["Al", "2b", 0, 0.5, 0.7563]], "relaxed_in": "r²SCAN", "starting_structure": "a calculated one from the Alexandria database"}, "values": {"magnetic_order": "ferromagnetic", "kind_of_order_is_decided_in_this_method": false, "net_moment_μB_per_formula_unit": 0.91, "magnetisation_T": 0.066, "site_moments_μB": {"Y1": 0.18, "Y2": 0.17}, "spin_polarisation_at_fermi_level_percent": 19, "list_of_orders": [{"order": "parallel spins", "energy_meV_per_magnetic_atom": 0}, {"order": "spins opposed in all of the Y1–Y2 pairs at 7.34 Å", "energy_meV_per_magnetic_atom": 1.2}, {"order": "no moments", "energy_meV_per_magnetic_atom": 44}]}, "ground_state": {"method": "r²SCAN", "program": "dft", "energy_above_hull_meV_per_atom": 57}, "notes_on_the_results": {"notes": ["By their coarse meshes of k-points, the list's energies can be several meV off.", "The magnetic order is undecided, since the lowest states are too close to rank with confidence. One of them has opposed spins and no net moment, and the values are for another.", "No state is clearly lower than this one, of those found from 12 collinear starts. The list's distances and energies, per magnetic atom, are from rougher runs with fewer k-points, on the structure to which parallel spins first relaxed. With the two compared states relaxed and with the full k-points, the best other state lies 0.3 meV per magnetic atom lower. That is so slight that parallel spins are shown by convention. The atoms that count as magnetic here are 2/3 of the Y."]}}